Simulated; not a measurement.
{"formula": "V2OF4", "space_group": "C2/c", "property": "effective masses", "method": {"name": "r²SCAN+U without spin–orbit coupling or phonons, as the bare bands' conductivity masses, averaged over each edge's carriers at 300 K", "program": "The DFT code and BoltzTraP2 26.3.1"}, "notes": ["A carrier's mass is the harmonic mean over directions.", "The distance to the next band is the least at one k-point, among the states within 0.1 eV of the edge.", "The masses are averaged over magnetic domains.", "The moments are held in their order, which a real crystal may have lost at 300 K. Another order, even of nearly the same energy, can halve or double a heavy mass.", "Values are capped at 50 mₑ. A heavier mass is only rough, and the interpolation's noise can make it far too light.", "These masses can depend strongly on the U, and with the same U two codes differed by a quarter in one of our tests. Real carriers in such a crystal may hop as small polarons, which are left out.", "The remaining notes are on the crystal's structure and ground state.", "In our tests on five chlorides and bromides, the gap in r²SCAN with a U was up to 1.5 eV too narrow. We have tested no fluoride, whose gap may be several eV too narrow.", "r²SCAN+U can choose the wrong magnetic order, or give one to a crystal that really has none."], "caution": "Some of these results are doubtful; see the notes after them.", "values": {"electron_mass_mₑ": 19, "electron_masses_by_direction_mₑ": {"at 2° from a": 9.6, "at 2° from the normal to the ab plane": 32, "along b": "over 50"}, "electron_density_of_states_mass_mₑ": 17, "effective_density_of_conduction_states_at_300_K_per_cm3": 1.7e+21, "distance_to_the_next_conduction_band_of_its_spin_eV": 0.0, "hole_mass_mₑ": 32, "hole_masses_by_direction_mₑ": {"at 3° from a": 13, "along b": "over 50", "at 3° from the normal to the ab plane": "over 50"}, "hole_density_of_states_mass_mₑ": 22, "effective_density_of_valence_states_at_300_K_per_cm3": 2.5e+21, "distance_to_the_next_valence_band_of_its_spin_eV": 0.0}, "structure": {"cell": {"a": 12.613, "b": 4.823, "c": 5.559, "beta": 104.22}, "sites": [["V", "8f", 0.136, 0.2429, 0.281], ["O", "4e", 0, 0.1367, 0.25], ["F", "8f", 0.1136, 0.4162, 0.9532], ["F", "8f", 0.2022, 0.0826, 0.631]], "relaxed_in": "r²SCAN+U (U = 1 eV on V)", "starting_structure": "a calculated one from the Alexandria database"}, "ground_state": {"method": "r²SCAN+U", "program": "dft", "energy_above_hull_meV_per_atom": 68, "magnetic_order": "antiferromagnetic"}, "notes_on_the_results": {"notes": ["Electrons: 9.62 mₑ at 2° from a, 31.8 at 2° from the normal to the ab plane and 54 along b, with a harmonic mean of 19.5. Their density-of-states mass, with all bands and valleys, is 16.9 mₑ. At the edge's own wavevector, the next band of its spin lies 0.05 eV higher. Among the states within 0.1 eV of the edge, that vertical distance falls to zero.", "Holes: 13.3 mₑ at 3° from a, 87 along b and 130 at 3° from the normal to the ab plane, with a harmonic mean of 31.7. Their density-of-states mass, with all bands and valleys, is 21.6 mₑ. At the edge's own wavevector, the next band of its spin lies 0.05 eV lower. Among the states within 0.1 eV of the edge, that vertical distance falls to zero.", "HSE06 puts a band edge in another valley, so the masses may differ from these.", "The gap of these bands, 1.40 eV, is well under HSE06's, 2.90, but HSE06 can overstate the gaps of such compounds, so either may be the nearer.", "The magnetic cell is twice as large as the crystal's primitive cell. That folds the bands, so the next band can be the same one, brought from another wavevector."], "on_the_method": {"known_error": "We have no test on magnets or on bands as narrow as its electrons' and holes', whose masses depend strongly on the functional and the U, and whose real carriers often hop as small polarons."}}, "run_times": {"this_property": ["r²SCAN+U single point with band energies, 5 runs (28 atoms, 144 k-points, spin-polarised): from 25 s (bands at 1 k-point) to 1.9 min (bands at 320 k-points) on 16 vCPUs (AMD EPYC), summing to 5.5 min.", "BoltzTraP2, band interpolation and Boltzmann transport (28 atoms, 18 bands, 234 irreducible k-points): 8 s on 4 vCPUs (AMD EPYC).", "Together these used 89 vCPU-minutes."]}}